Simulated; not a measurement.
{"formula": "YZnGa", "space_group": "Immm", "property": "plasma frequency and Fermi velocity", "method": {"name": "r²SCAN", "program": "The DFT code and BoltzTraP2 26.3.1", "known_error": "In our tests on 28 metals, its plasma frequencies missed the measured ones by 13% in the median and were mostly too high, most of all in the magnets Fe and FeSn, at 1.7 and 2.6 times the measured."}, "notes": ["BoltzTraP2 interpolated the bands from 544 irreducible k-points. The sums over the Fermi surface are at 300 K, without spin–orbit coupling. The plasma frequency is Drude's, unscreened. All electrons are taken to have one mean free path λ, which isn't calculated. Correlations that make electrons heavier are left out."], "caution": "The crystal's structure or ground state is in some doubt; see the notes after the results.", "structure": {"cell": {"a": 4.339, "b": 7.355, "c": 7.551}, "sites": [["Y", "4g", 0, 0.2523, 0], ["Zn", "4i", 0, 0, 0.3336], ["Ga", "4j", 0.5, 0, 0.167]], "relaxed_in": "r²SCAN", "starting_structure": "a calculated one from the Alexandria database"}, "values": {"plasma_frequency_eV": 4.42, "rms_fermi_velocity_1e5_m_per_s": 5.13, "resistivity_times_mean_free_path_1e-16_ohm_m2": 14.1, "lowest_plasma_frequency_eV": 3.94, "highest_plasma_frequency_eV": 4.72, "resistivity_times_mean_free_path_along_best_axis_1e-16_ohm_m2": 12.1, "resistivity_times_mean_free_path_along_worst_axis_1e-16_ohm_m2": 17.9}, "ground_state": {"method": "r²SCAN", "program": "dft", "energy_above_hull_meV_per_atom": 38, "magnetic_order": "none"}, "notes_on_the_results": {"notes": ["The plasma frequency is 4.72 eV along c, 4.56 along b and 3.94 along a, with a root mean square of 4.42. On their own k-mesh, these sums have 0.57 states per eV and atom at the Fermi level.", "The resistivity times λ is 12.1 × 10⁻¹⁶ Ω m² along b, 13.6 along c and 17.9 along a, with a harmonic mean of 14.1.", "The remaining notes are on the crystal's structure and ground state.", "The crystal's relaxation began in space group C2/m with 6 atoms in the primitive cell, and ended within 0.03 Å of the higher symmetry of space group Immm.", "The crystal lies 38 meV per atom above another structure of this formula, one built by analogy with a form of ErZnGa, in space group P6_3mc.", "Another structure of this formula, one from the Materials Project in space group P6_3/mmc, lies 13 meV per atom below the crystal."]}, "run_times": {"this_property": ["r²SCAN single point with band energies (6 atoms, 360 k-points, bands at 163 k-points): 22 s on 4 vCPUs (Intel Xeon).", "r²SCAN single point with band energies, 2 runs (6 atoms, 360 k-points): 12 s (bands at 320 k-points) and 28 s (bands at 544 k-points) on 16 vCPUs (Intel Xeon).", "BoltzTraP2, band interpolation and Boltzmann transport, 2 runs (6 atoms, 5 bands): 7 s (163 irreducible k-points) and 8 s (544 irreducible k-points) on 4 vCPUs (Intel Xeon).", "Together these used 13 vCPU-minutes."]}}